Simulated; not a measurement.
{"formula": "Cs3Zn(NO3)I4", "space_group": "Pnma", "property": "band gap", "method": {"name": "HSE06, without phonons or spin–orbit coupling, but for the values that name the coupling", "program": "dft", "known_error": "In our tests on crystals other than halides to which it gave 4 to 6 eV, HSE06 missed 14 measured band gaps by 0.4 eV on average, nearly always too narrow, and 28 edges of absorption by as much, either way."}, "notes": ["The nitrate ion also absorbs light near 4.1 eV, by an excitation within the ion, which a band gap leaves out (in water at 303 nm: Holliman et al., 2017, Sci. Rep. 7, 11105).", "The change that spin–orbit coupling makes to the gap is from HSE06 made self-consistent with it.", "HSE06's band edges weren't searched for again with the coupling, so its gap with that may really be narrower.", "Coordinates of k are in the reciprocal axes of the conventional cell."], "caution": "The crystal's structure or ground state is in some doubt; see the notes after the results.", "values": {"band_gap_eV": 4.47, "gap_type": "direct", "valence_top_at": "Γ", "conduction_bottom_at": "Γ", "least_direct_gap_eV": 4.47, "band_gap_with_spin_orbit_eV": 4.18, "least_direct_gap_with_spin_orbit_eV": 4.18}, "structure": {"cell": {"a": 9.959, "b": 11.514, "c": 14.065}, "sites": [["Cs", "4c", 0.0704, 0.25, 0.053], ["Cs", "8d", 0.0982, 0.0099, 0.3191], ["Zn", "4c", 0.1723, 0.25, 0.5978], ["N", "4c", 0.321, 0.25, 0.2726], ["I", "4c", 0.1228, 0.25, 0.7799], ["I", "4c", 0.4534, 0.25, 0.0063], ["I", "8d", 0.2011, 0.5588, 0.0561], ["O", "4c", 0.2013, 0.25, 0.2443], ["O", "8d", 0.1202, 0.6554, 0.7874]], "relaxed_in": "r²SCAN+rVV10", "starting_structure": "a calculated one from the Materials Project"}, "ground_state": {"method": "r²SCAN+rVV10", "program": "dft", "energy_above_hull_meV_per_atom": 37, "band_gap_eV": 3.63, "band_gap_with_spin_orbit_eV": 3.37, "magnetic_order": "none"}, "notes_on_the_results": {"notes": ["The conduction bands are as low at the zone-boundary point k = (0, 0, 0.5), to within 0.01 eV.", "The remaining notes are on the crystal's structure and ground state.", "The ground state's band edges weren't searched for again with spin–orbit coupling, so its gap with that may be too wide."]}, "run_times": {"this_property": ["HSE06 single point with band energies, 2 runs (48 atoms, 4 k-points): 42 s (bands at 1 k-point) and 86 s (bands at 6 k-points) on 32 vCPUs (Intel Xeon).", "HSE06+SOC single point with band energies (48 atoms, 4 k-points, bands at 1 k-point): 4.8 min on 32 vCPUs (Intel Xeon).", "Together these used 3.7 vCPU-hours."]}}